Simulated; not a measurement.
{"formula": "Cu2HfTe2Se", "space_group": "C2/m", "property": "infrared spectrum", "method": {"name": "r²SCAN, from the harmonic vibrations at Γ and the Born charges", "program": "dft", "known_error": "In our tests of r²SCAN on 200 measured infrared and Raman lines of 41 crystals, half of the frequencies were within 1.6% and nine in ten within 7%, soft ones worst, but no intensity was compared with a measurement."}, "notes": ["By symmetry, the optical modes are 12Ag + 6Bg, seen in Raman spectra alone; and 5Au + 10Bu, seen in infrared spectra alone.", "Only a few kinds of bond are examined in naming a mode's motion, so it may also stretch others.", "The lines are at their harmonic, transverse frequencies. Stability away from Γ wasn't calculated. Intensities are areas, averaged over directions and for a mole of the formula as it's written. A relative one has the largest as 100, and is null where symmetry forbids the line. Brackets give the direction of the field that is absorbed. Only the main shares of the kinetic energy are given.", "The values leave out spin–orbit coupling.", "The remaining notes are on the crystal's structure and ground state.", "r²SCAN puts Cu's and Ag's filled d levels too high, so such a compound's gap is typically 0.6 to 1.1 eV too narrow, and can close."], "structure": {"cell": {"a": 19.885, "b": 4.021, "c": 7.238, "beta": 98.39}, "sites": [["Cu", "4i", 0.0451, 0, 0.1569], ["Cu", "4i", 0.287, 0, 0.5761], ["Hf", "4i", 0.3579, 0, 0.9488], ["Te", "4i", 0.2498, 0, 0.2166], ["Te", "4i", 0.419, 0, 0.6294], ["Se", "4i", 0.083, 0, 0.854]], "relaxed_in": "r²SCAN", "starting_structure": "a calculated one from the Open Quantum Materials Database"}, "values": {"infrared_active_lines": 15, "strongest_line_cm-1": 173, "its_intensity_km_per_mol": 162, "total_intensity_km_per_mol": 565, "highest_polar_longitudinal_frequency_cm-1": 222, "lines": [{"frequency_cm-1": 39, "symmetry": "Bg", "relative_intensity": null, "raman_active": true, "kinetic_energy": "Te 41%, Hf 29%, Cu 22%"}, {"frequency_cm-1": 54, "symmetry": "Au (∥ b)", "relative_intensity": 3, "raman_active": false, "kinetic_energy": "Te 53%, Cu 46%"}, {"frequency_cm-1": 55, "symmetry": "Ag", "relative_intensity": null, "raman_active": true, "kinetic_energy": "Hf 38%, Te 31%, Se 17%"}, {"frequency_cm-1": 61, "symmetry": "Bu (⊥ b)", "relative_intensity": 0, "raman_active": false, "kinetic_energy": "Te 39%, Cu 39%, Se 16%"}, {"frequency_cm-1": 70, "symmetry": "Bg", "relative_intensity": null, "raman_active": true, "kinetic_energy": "Hf 37%, Te 32%, Cu 17%"}, {"frequency_cm-1": 71, "symmetry": "Ag", "relative_intensity": null, "raman_active": true, "kinetic_energy": "Te 48%, Cu 36%"}, {"frequency_cm-1": 75, "symmetry": "Au (∥ b)", "relative_intensity": 12, "raman_active": false, "kinetic_energy": "Hf 41%, Cu 24%, Te 20%"}, {"frequency_cm-1": 91, "symmetry": "Bg", "relative_intensity": null, "raman_active": true, "kinetic_energy": "Te 59%, Cu 29%"}, {"frequency_cm-1": 92, "symmetry": "Ag", "relative_intensity": null, "raman_active": true, "kinetic_energy": "Te 49%, Hf 37%"}, {"frequency_cm-1": 100, "symmetry": "Bu (⊥ b)", "relative_intensity": 4, "raman_active": false, "kinetic_energy": "Cu 51%, Te 40%"}, {"frequency_cm-1": 105, "symmetry": "Bu (⊥ b)", "relative_intensity": 0, "raman_active": false, "kinetic_energy": "Te 36%, Cu 31%, Hf 19%"}, {"frequency_cm-1": 113, "symmetry": "Ag", "relative_intensity": null, "raman_active": true, "kinetic_energy": "Cu 79%"}, {"frequency_cm-1": 119, "symmetry": "Ag", "relative_intensity": null, "raman_active": true, "kinetic_energy": "Cu 36%, Te 34%, Hf 19%"}, {"frequency_cm-1": 124, "symmetry": "Au (∥ b)", "relative_intensity": 53, "raman_active": false, "kinetic_energy": "Te 50%, Cu 46%", "motion": "stretches Cu–Te"}, {"frequency_cm-1": 127, "symmetry": "Bu (⊥ b)", "relative_intensity": 14, "raman_active": false, "kinetic_energy": "Cu 47%, Hf 35%"}, {"frequency_cm-1": 135, "symmetry": "Ag", "relative_intensity": null, "raman_active": true, "kinetic_energy": "Cu 52%, Hf 20%, Se 18%"}, {"frequency_cm-1": 143, "symmetry": "Ag", "relative_intensity": null, "raman_active": true, "kinetic_energy": "Te 69%, Cu 20%", "motion": "stretches Cu–Te"}, {"frequency_cm-1": 145, "symmetry": "Bu (⊥ b)", "relative_intensity": 13, "raman_active": false, "kinetic_energy": "Te 66%, Hf 22%"}, {"frequency_cm-1": 148, "symmetry": "Bg", "relative_intensity": null, "raman_active": true, "kinetic_energy": "Cu 67%, Te 32%", "motion": "stretches Cu–Te"}, {"frequency_cm-1": 157, "symmetry": "Ag", "relative_intensity": null, "raman_active": true, "kinetic_energy": "Te 56%, Cu 26%, Se 16%", "motion": "stretches Cu–Te"}, {"frequency_cm-1": 159, "symmetry": "Bu (⊥ b)", "relative_intensity": 19, "raman_active": false, "kinetic_energy": "Cu 45%, Te 41%", "motion": "stretches Cu–Te"}, {"frequency_cm-1": 170, "symmetry": "Au (∥ b)", "relative_intensity": 48, "raman_active": false, "kinetic_energy": "Cu 47%, Te 27%, Se 19%", "motion": "stretches Cu–Te"}, {"frequency_cm-1": 170, "symmetry": "Bg", "relative_intensity": null, "raman_active": true, "kinetic_energy": "Cu 62%, Te 35%", "motion": "stretches Cu–Te"}, {"frequency_cm-1": 170, "symmetry": "Ag", "relative_intensity": null, "raman_active": true, "kinetic_energy": "Te 40%, Se 28%, Cu 18%"}, {"frequency_cm-1": 172, "symmetry": "Bg", "relative_intensity": null, "raman_active": true, "kinetic_energy": "Se 71%, Hf 25%"}, {"frequency_cm-1": 173, "symmetry": "Au (∥ b)", "relative_intensity": 100, "raman_active": false, "kinetic_energy": "Se 54%, Hf 19%, Cu 17%"}, {"frequency_cm-1": 173, "symmetry": "Bu (⊥ b)", "relative_intensity": 22, "raman_active": false, "kinetic_energy": "Cu 46%, Se 29%, Te 23%", "motion": "stretches Cu–Te"}, {"frequency_cm-1": 181, "symmetry": "Bu (⊥ b)", "relative_intensity": 25, "raman_active": false, "kinetic_energy": "Cu 40%, Se 23%, Te 23%", "motion": "stretches Cu–Te"}, {"frequency_cm-1": 184, "symmetry": "Ag", "relative_intensity": null, "raman_active": true, "kinetic_energy": "Cu 42%, Se 27%, Hf 17%", "motion": "stretches Cu–Te"}, {"frequency_cm-1": 192, "symmetry": "Bu (⊥ b)", "relative_intensity": 10, "raman_active": false, "kinetic_energy": "Te 38%, Cu 26%, Hf 20%"}, {"frequency_cm-1": 200, "symmetry": "Ag", "relative_intensity": null, "raman_active": true, "kinetic_energy": "Te 39%, Cu 30%, Se 16%", "motion": "stretches Cu–Te"}, {"frequency_cm-1": 217, "symmetry": "Ag", "relative_intensity": null, "raman_active": true, "kinetic_energy": "Se 43%, Cu 39%", "motion": "stretches Cu–Se"}, {"frequency_cm-1": 219, "symmetry": "Bu (⊥ b)", "relative_intensity": 26, "raman_active": false, "kinetic_energy": "Se 44%, Cu 26%, Hf 21%", "motion": "stretches Cu–Se"}]}, "ground_state": {"method": "r²SCAN", "program": "dft", "energy_above_hull_meV_per_atom": 14, "magnetic_order": "none"}, "notes_on_the_results": {"notes": ["The Born charges, as means over directions and each element's atoms, are 0.50 for Cu, 3.67 for Hf, −1.37 for Te and −1.94 for Se. A line's dipole needn't follow from the mean Born charges, since their principal values run from 0.00 to 0.86 for Cu, from 2.66 to 5.44 for Hf, from −2.67 to −0.50 for Te and from −3.13 to −0.79 for Se."]}, "run_times": {"this_property": ["r²SCAN DFPT Γ-point phonons, permittivity and Born charges with their ground state (12 atoms, 135 k-points, 375-point k-mesh for the density and further k-points of its own for the field's response): 5.8 min on 16 vCPUs (AMD EPYC)."]}}